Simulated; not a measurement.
{"formula": "Tl2CuNiF6", "space_group": "P4/mmm", "property": "altermagnetism and spin splitting", "method": {"name": "r²SCAN+U (U = 3 eV on Cu and 2.4 eV on Ni)", "program": "dft", "known_error": "Its classing of a given order agreed with a second analysis for all 137 antiferromagnets in our tests, so it is as sure as the calculated order and structure."}, "notes": ["In the calculated order, spins are opposed in all of the Cu–Cu pairs at 4.01 Å and in all of the Ni–Ni pairs at 4.01 Å. The real crystal's pattern can be another.", "The values leave out spin–orbit coupling.", "The remaining notes are on the crystal's structure and ground state.", "In our tests on five chlorides and bromides, the gap in r²SCAN with a U was up to 1.5 eV too narrow. We have tested no fluoride, whose gap may be several eV too narrow.", "r²SCAN+U can choose the wrong magnetic order, or give one to a crystal that really has none.", "Where Cu is beyond divalent, the gap and the moments can be false: r²SCAN with a U gave both to LaCuO₃, whose films are paramagnetic metals (Wang et al., arXiv:2504.07369, 2025)."], "structure": {"cell": {"a": 4.009, "c": 8.578}, "sites": [["Tl", "2g", 0, 0, 0.2574], ["Cu", "1c", 0.5, 0.5, 0], ["Ni", "1d", 0.5, 0.5, 0.5], ["F", "2e", 0, 0.5, 0.5], ["F", "2f", 0, 0.5, 0], ["F", "2h", 0.5, 0.5, 0.2615]], "relaxed_in": "r²SCAN+U (U = 3 eV on Cu and 2.4 eV on Ni)", "starting_structure": "a calculated one, made by putting other elements into a structure from the Materials Project or the Crystallography Open Database and relaxing it with the learned potential PET-OMat"}, "values": {"is_altermagnet": false, "largest_spin_moment_within_a_sphere_μB": 1.74}, "ground_state": {"method": "r²SCAN+U", "program": "dft", "energy_above_hull_meV_per_atom": 22, "magnetic_order": "antiferromagnetic"}, "notes_on_the_results": {"notes": ["It isn't an altermagnet, since a translation takes one spin's atoms to the other's, which makes the two spins' bands the same at every k-point. None of the orders that were searched is one."]}}